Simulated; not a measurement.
{"formula": "V5Ge3", "space_group": "P6_3/mcm", "property": "pair of antisites", "of": {"defect": "Ge and V on each other's sites", "charge": 0}, "method": {"name": "r²SCAN supercell, relaxed in a fixed cell", "program": "dft", "known_error": "It wasn't checked against measurement; in seven tests a larger cell changed it by up to 0.34 eV, and may change it by more where the two atoms aren't neighbours or leave their sites."}, "notes": ["Those differ slightly, which adds to the error of any difference between the runs, and can by itself fail a check.", "An element's sites are numbered in the order in which the structure lists them.", "The remaining notes are on the crystal's structure and ground state.", "A real form can lie above another if it is made at high pressure or temperature. DFT can also misrank two forms, as r²SCAN puts rutile above anatase, and hcp Co above bcc.", "r²SCAN can give a metal moments that are too large, or that the real one lacks, and can choose the wrong order."], "caution": "The crystal's structure or ground state is in some doubt; see the notes after the results.", "structure": {"cell": {"a": 7.296, "c": 4.973}, "sites": [["V", "4d", "1/3", "2/3", 0], ["V", "6g", 0.2503, 0, 0.25], ["Ge", "6g", 0.6103, 0, 0.25]], "relaxed_in": "r²SCAN", "starting_structure": "a calculated one from the Materials Project"}, "values": {"energy_to_exchange_two_nearby_atoms_eV": null}, "ground_state": {"method": "r²SCAN", "program": "dft", "energy_above_hull_meV_per_atom": 39, "magnetic_order": "ferrimagnetic"}, "notes_on_the_results": {"notes": ["Its energy isn't settled. The relaxation of one of its forms didn't finish, and that may lie lower than the rest. In a supercell of 96 atoms that repeats every 12.3 Å, the calculation gave 2.08 eV for the exchange of Ge–V2 (2.68 Å). The cell's net moment changed by −0.36 μB. A lone swap's energy in this crystal may be very different, so nothing here counts as a value. A learned potential (PET-OMat) finds the crystal itself ready to distort, which may be its own error, so DFT started from the undistorted crystal. Other minima weren't looked for, and one may be lower.", "The remaining notes are on the crystal's structure and ground state.", "The crystal lies 39 meV per atom above another structure of this formula, one from the Materials Project in space group I4/mcm.", "A non-collinear magnetic order, of which none was calculated, is likely to be lower.", "In its magnetic order, a distortion strains the crystal by up to 0.6% and shifts atoms by up to 0.03 Å, which is averaged out in the structure that is given."]}, "run_times": {"this_property": ["The learned potential PET-OMat, relaxations of a supercell with an antisite pair (96 atoms, 14 defect positions): 49 s on 16 vCPUs (Intel Xeon).", "r²SCAN relaxation in a fixed cell, 8 runs (96 atoms, 16 k-points, spin-polarised): from 5.2 min (5 steps) to 27 min (14 steps) on 16 vCPUs (AMD EPYC), summing to 2.1 h.", "r²SCAN single point, 7 runs (spin-polarised): from 15 s (16 atoms, 96 k-points) to 7.9 min (96 atoms, 16 k-points) on 16 vCPUs (AMD EPYC), summing to 33 min.", "r²SCAN single point, 4 runs (96 atoms, 120 k-points, spin-polarised): 11 to 26 min each on 32 vCPUs, summing to 66 min.", "r²SCAN single point, 10 runs (96 atoms, 16 k-points, spin-polarised): 26 min to 2.1 h each on 16 vCPUs, summing to 13 h.", "r²SCAN relaxation in a fixed cell, 5 runs (96 atoms, 16 k-points, spin-polarised): from 2.3 h (7 steps) to 3.0 h (10 steps) on 16 vCPUs (AMD EPYC), summing to 14 h.", "r²SCAN relaxation in a fixed cell, unfinished, 2 runs (96 atoms, 16 k-points, spin-polarised): 5.0 h each on 16 vCPUs (AMD EPYC).", "Together these used 656 vCPU-hours.", "Its runs, timed or not, include those on the perfect crystal."]}}